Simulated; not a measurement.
{"formula": "ZrSe2", "space_group": "P-3m1", "property": "a first look at the phonon spectrum and its stability", "method": {"name": "harmonic phonons in a learned potential, starting from the crystal as relaxed in r²SCAN+rVV10", "program": "the learned potential PET-OMAD", "settings": {"potential": "PET-OMAD"}, "run_in": "PET-OMAD", "by_quantity": ["standard entropy: PET-OMAD, harmonic, on a structure that the potential relaxed and DFT didn't, at 298 K", "heat capacity: PET-OMAD, harmonic, at constant volume, on a structure that the potential relaxed and DFT didn't, at 298 K", "highest phonon at Γ without LO–TO splitting: PET-OMAD, harmonic, on a structure that the potential relaxed and DFT didn't"], "in_general": "The potential, and not DFT, relaxes the crystal. Force constants come from moving each atom in a supercell. A potential has no electric fields or spins, so the LO–TO splitting is missing. In PET-MAD, 14 of 217 non-magnetic crystals known at room temperature have imaginary modes, and nine in ten of the stable ones' entropies lie within 8% of measured ones (CRC Handbook; Robie and Hemingway, 1995). The potential gives the forces, and no DFT is run. Our own scripts relax the crystal, and find the force constants and frequencies at the calculated wavevectors. phonopy interpolates, and the scripts sum over its modes.", "caveats": ["The potential has no electric fields, so a polar insulator's LO–TO splitting is missing, and the top of its spectrum may be too low. PET-OMAD learned no dispersion forces, so the low modes that move whole layers, chains or molecules are unsure."]}, "notes": ["Harmonic phonons in the learned potential PET-OMAD, which learned PBEsol, from moving each atom in a supercell at least 17 Å across. The potential itself relaxed the crystal, to 24.59 Å³ per atom, and every value here is for that structure, which DFT didn't relax. The potential has no electric fields, so a polar insulator's LO–TO splitting is missing, and the top of its spectrum may be too low. PET-OMAD learned no dispersion forces, so the low modes that move whole layers, chains or molecules are unsure.", "Dispersion: every mode's frequency in cm⁻¹ along three lines from Γ, in the reciprocal axes of the conventional cell, up to the wave that doubles the primitive cell. A point with * is interpolated."], "values": {"has_no_imaginary_phonon_by_a_learned_potential": true, "lowest_optical_phonon_at_Γ_(negative_if_imaginary)_by_a_learned_potential_in_cm⁻¹": 109, "highest_phonon_at_Γ_without_the_LO_shift_by_a_learned_potential_in_cm⁻¹": 252, "lowest_phonon_among_the_waves_that_double_the_cell_(negative_if_imaginary)_by_a_learned_potential_in_cm⁻¹": 24, "most_imaginary_phonon_(negative_or_0_if_there_is_none)_by_a_learned_potential_in_cm⁻¹": 0, "top_of_the_phonon_spectrum_by_a_learned_potential_in_cm⁻¹": 261, "mean_phonon_frequency_by_a_learned_potential_in_cm⁻¹": 143, "ratio_of_the_lowest_phonon_gap's_upper_edge_to_its_lower_(1_if_there_is_no_gap)_by_a_learned_potential": 1, "zero-point_energy_by_a_learned_potential_in_meV_per_atom": 26.7, "vibrational_entropy_at_298_K_by_a_learned_potential_in_J/(K·mol_of_atoms)": 37.1, "harmonic_heat_capacity_at_298_K_by_a_learned_potential_in_J/(K·mol_of_atoms)": 23.8}, "structure": {"cell": {"a": 3.788, "c": 6.183}, "sites": [["Zr", "1a", 0, 0, 0], ["Se", "2d", "1/3", "2/3", 0.2537]], "relaxed_in": "r²SCAN+rVV10", "starting_structure": "a calculated one from the Materials Project"}, "notes_on_the_results": {"notes": ["Stability: no mode is imaginary at the wavevectors that were calculated, and the interpolation finds none between them, though it can miss a weak instability to a uniform strain.", "At Γ the optical modes are at 109 (×2), 143 (×2), 187 and 252 cm⁻¹. The whole spectrum's top is 261 cm⁻¹.", "On the zone's boundary, where a wave doubles the cell, the lowest mode at each point is 24 cm⁻¹ at A, 70 cm⁻¹ at L and 75 cm⁻¹ at M. The softest has 61% of its kinetic energy on Se and 39% on Zr, and moves the atoms mostly perpendicular to c.", "The spectrum has no gap wider than 6 cm⁻¹.", "The mean frequency is 143 cm⁻¹. By element it is 143 for Zr and 143 for Se. At 298 K the root-mean-square displacement along one axis, averaged over all directions, is 0.108 Å for Zr and 0.103 Å for Se.", "The zero-point energy is 26.7 meV per atom, and the vibrational free energy, with it, is −34 meV per atom at 298 K, −180 at 600 K and −432 at 1000 K. At 298 K the entropy is 37.1 and the heat capacity at constant volume 23.8 J/(K·mol of atoms), which is 96% of 3R. These leave out anharmonicity, thermal expansion and any part of the electrons or spins.", "Along (ζ, 0, 0), ζ = 0: 0 (×3), 109 (×2), 143 (×2), 187, 252; ζ = 1/8*: 18, 32, 53, 116, 142, 147, 164, 198, 243; ζ = 1/4*: 45, 61, 99, 121, 141, 153, 176, 211, 238; ζ = 3/8*: 66, 82, 119, 122, 142, 159, 180, 183, 242; ζ = 1/2: 75, 90, 120, 123, 141, 163, 173, 185, 245.", "Along (ζ, ζ, 0), ζ = 0: as above; ζ = 1/6: 52, 71, 107, 140, 142, 156, 175, 213, 230; ζ = 1/4*: 71, 101, 120, 145, 148, 168, 179, 200, 228; ζ = 1/3: 74, 120 (×2), 151 (×2), 168, 182, 213 (×2); ζ = 1/2: 75, 90, 120, 123, 141, 163, 173, 185, 245.", "Along (0, 0, ζ), ζ = 0: as above; ζ = 1/8*: 14, 15 (×2), 111 (×2), 141 (×2), 187, 253; ζ = 1/4*: 24 (×2), 26, 115 (×2), 138 (×2), 186, 256; ζ = 3/8*: 26 (×2), 35, 112 (×2), 138 (×2), 184, 259; ζ = 1/2: 24 (×2), 39, 109 (×2), 140 (×2), 183, 261."]}, "run_times": {"this_calculation": ["The learned potential PET-OMAD, relaxation, and finite-displacement phonons in a supercell (216 atoms, 18 displacements): 20 s on 4 vCPUs (AMD EPYC).", "phonopy, phonon spectrum and thermal properties from given force constants (3 atoms): 1 s on 4 vCPUs (AMD EPYC).", "phonopy, phonon dispersion from given force constants (3 atoms): 2 s on 4 vCPUs (AMD EPYC).", "Together these used 92 vCPU-seconds."]}}